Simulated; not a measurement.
{"formula": "Fe3Si2O8", "space_group": "P2_1/c", "property": "shifts of the vibrations at Γ with pressure", "method": {"name": "harmonic modes at Γ, from force constants by displacements in r²SCAN+U, in cells with 2% less and more volume, with the shape and atoms relaxed, in the same magnetic order", "program": "The DFT code, with our own scripts for the modes and their slopes", "known_error": "We haven't tested a magnet's slopes against measurement, but in 14 insulators without moments, half of 62 measured slopes, all under 10 cm⁻¹ per GPa, were met within 0.4."}, "notes": ["A Grüneisen parameter is −d ln ν/d ln V, and a slope is that times the frequency over the bulk modulus, both at zero pressure and 0 K.", "In our tests, two codes' Grüneisen parameters differed by up to 0.15 for lines above 170 cm⁻¹, and mostly by up to 0.4 for those from 90 to 150, and none under 90 was compared. For a line near 90 cm⁻¹ that pressure softens fast, they were −5.9 and −4.4.", "Polar modes are taken at their transverse frequencies.", "The cell's angles change too, so the axes' changes needn't add up to the volume's.", "The remaining notes are on the crystal's structure and ground state.", "In our tests on oxides, the gap in r²SCAN with a U missed measured ones by 0.5 eV on average, and was about as often too wide as too narrow.", "r²SCAN+U can choose the wrong magnetic order, or give one to a crystal that really has none."], "caution": "Some of these results are doubtful; see the notes after them.", "values": {"highest_mode_slope_cm-1_per_GPa": 3.5, "highest_mode_gruneisen_parameter": 0.42, "least_gruneisen_parameter_of_modes_from_50_cm-1": -0.05, "modes": [{"frequency_cm-1": 112, "symmetry": "Au", "allowed_in": "infrared", "gruneisen_parameter": 1.1, "slope_cm-1_per_GPa": 0.9, "kinetic_energy_and_motion": "Fe 72%, O 19%"}, {"frequency_cm-1": 113, "symmetry": "Ag", "allowed_in": "Raman", "gruneisen_parameter": 0.7, "slope_cm-1_per_GPa": 0.6, "kinetic_energy_and_motion": "Fe 54%, O 33%"}, {"frequency_cm-1": 121, "symmetry": "Bg", "allowed_in": "Raman", "gruneisen_parameter": 0.4, "slope_cm-1_per_GPa": 0.4, "kinetic_energy_and_motion": "Fe 62%, O 29%"}, {"frequency_cm-1": 143, "symmetry": "Bu", "allowed_in": "infrared", "gruneisen_parameter": 1.2, "slope_cm-1_per_GPa": 1.3, "kinetic_energy_and_motion": "Fe 73%, O 17%"}, {"frequency_cm-1": 152, "symmetry": "Bu", "allowed_in": "infrared", "gruneisen_parameter": 1.4, "slope_cm-1_per_GPa": 1.7, "kinetic_energy_and_motion": "Fe 68%, O 20%"}, {"frequency_cm-1": 162, "symmetry": "Au", "allowed_in": "infrared", "gruneisen_parameter": 0.7, "slope_cm-1_per_GPa": 0.9, "kinetic_energy_and_motion": "Fe 51%, O 30%, Si 19%"}, {"frequency_cm-1": 167, "symmetry": "Ag", "allowed_in": "Raman", "gruneisen_parameter": 1.9, "slope_cm-1_per_GPa": 2.5, "kinetic_energy_and_motion": "O 56%, Fe 31%"}, {"frequency_cm-1": 167, "symmetry": "Bg", "allowed_in": "Raman", "gruneisen_parameter": 0.3, "slope_cm-1_per_GPa": 0.4, "kinetic_energy_and_motion": "O 67%, Fe 24%"}, {"frequency_cm-1": 178, "symmetry": "Au", "allowed_in": "infrared", "gruneisen_parameter": 0.66, "slope_cm-1_per_GPa": 0.9, "kinetic_energy_and_motion": "Fe 80%, O 19%"}, {"frequency_cm-1": 190, "symmetry": "Ag", "allowed_in": "Raman", "gruneisen_parameter": -0.05, "slope_cm-1_per_GPa": -0.1, "kinetic_energy_and_motion": "Fe 42%, O 37%, Si 20%"}, {"frequency_cm-1": 191, "symmetry": "Bg", "allowed_in": "Raman", "gruneisen_parameter": 1.61, "slope_cm-1_per_GPa": 2.4, "kinetic_energy_and_motion": "O 48%, Fe 39%"}, {"frequency_cm-1": 205, "symmetry": "Ag", "allowed_in": "Raman", "gruneisen_parameter": 0.78, "slope_cm-1_per_GPa": 1.3, "kinetic_energy_and_motion": "O 58%, Fe 28%"}, {"frequency_cm-1": 208, "symmetry": "Au", "allowed_in": "infrared", "gruneisen_parameter": 1.56, "slope_cm-1_per_GPa": 2.6, "kinetic_energy_and_motion": "Fe 93%"}, {"frequency_cm-1": 217, "symmetry": "Bg", "allowed_in": "Raman", "gruneisen_parameter": 0.47, "slope_cm-1_per_GPa": 0.8, "kinetic_energy_and_motion": "O 49%, Fe 34%, Si 17%; shifts SiO₄ groups"}, {"frequency_cm-1": 218, "symmetry": "Bu", "allowed_in": "infrared", "gruneisen_parameter": 1.55, "slope_cm-1_per_GPa": 2.7, "kinetic_energy_and_motion": "Fe 78%, O 17%"}, {"frequency_cm-1": 223, "symmetry": "Bu", "allowed_in": "infrared", "gruneisen_parameter": 0.55, "slope_cm-1_per_GPa": 1.0, "kinetic_energy_and_motion": "Fe 77%"}, {"frequency_cm-1": 229, "symmetry": "Au", "allowed_in": "infrared", "gruneisen_parameter": 0.96, "slope_cm-1_per_GPa": 1.7, "kinetic_energy_and_motion": "Fe 65%, O 30%"}, {"frequency_cm-1": 245, "symmetry": "Au", "allowed_in": "infrared", "gruneisen_parameter": 0.66, "slope_cm-1_per_GPa": 1.3, "kinetic_energy_and_motion": "O 78%, Fe 21%; turns SiO₄ groups"}, {"frequency_cm-1": 251, "symmetry": "Ag", "allowed_in": "Raman", "gruneisen_parameter": 0.43, "slope_cm-1_per_GPa": 0.9, "kinetic_energy_and_motion": "Fe 52%, O 46%"}, {"frequency_cm-1": 257, "symmetry": "Bu", "allowed_in": "infrared", "gruneisen_parameter": 0.9, "slope_cm-1_per_GPa": 1.9, "kinetic_energy_and_motion": "O 79%, Fe 18%"}, {"frequency_cm-1": 269, "symmetry": "Bu", "allowed_in": "infrared", "gruneisen_parameter": 0.7, "slope_cm-1_per_GPa": 1.5, "kinetic_energy_and_motion": "O 52%, Fe 46%"}, {"frequency_cm-1": 273, "symmetry": "Bg", "allowed_in": "Raman", "gruneisen_parameter": 1.39, "slope_cm-1_per_GPa": 3.0, "kinetic_energy_and_motion": "O 40%, Fe 36%, Si 23%"}, {"frequency_cm-1": 279, "symmetry": "Ag", "allowed_in": "Raman", "gruneisen_parameter": 1.11, "slope_cm-1_per_GPa": 2.5, "kinetic_energy_and_motion": "O 66%, Fe 20%"}, {"frequency_cm-1": 281, "symmetry": "Au", "allowed_in": "infrared", "gruneisen_parameter": 0.74, "slope_cm-1_per_GPa": 1.7, "kinetic_energy_and_motion": "O 62%, Si 20%, Fe 18%"}, {"frequency_cm-1": 283, "symmetry": "Bg", "allowed_in": "Raman", "gruneisen_parameter": 0.29, "slope_cm-1_per_GPa": 0.7, "kinetic_energy_and_motion": "O 72%, Fe 17%"}, {"frequency_cm-1": 292, "symmetry": "Au", "allowed_in": "infrared", "gruneisen_parameter": 1.44, "slope_cm-1_per_GPa": 3.4, "kinetic_energy_and_motion": "O 48%, Fe 43%; stretches Fe–O"}, {"frequency_cm-1": 302, "symmetry": "Bu", "allowed_in": "infrared", "gruneisen_parameter": 2.11, "slope_cm-1_per_GPa": 5.1, "kinetic_energy_and_motion": "Fe 48%, O 43%; stretches Fe–O"}, {"frequency_cm-1": 312, "symmetry": "Ag", "allowed_in": "Raman", "gruneisen_parameter": 1.28, "slope_cm-1_per_GPa": 3.2, "kinetic_energy_and_motion": "O 60%, Fe 25%, Si 16%"}, {"frequency_cm-1": 318, "symmetry": "Bg", "allowed_in": "Raman", "gruneisen_parameter": 0.45, "slope_cm-1_per_GPa": 1.1, "kinetic_energy_and_motion": "O 62%, Fe 24%"}, {"frequency_cm-1": 324, "symmetry": "Au", "allowed_in": "infrared", "gruneisen_parameter": 1.85, "slope_cm-1_per_GPa": 4.8, "kinetic_energy_and_motion": "O 73%, Fe 17%; stretches Fe–O"}, {"frequency_cm-1": 338, "symmetry": "Ag", "allowed_in": "Raman", "gruneisen_parameter": 1.01, "slope_cm-1_per_GPa": 2.7, "kinetic_energy_and_motion": "O 77%, Si 18%"}, {"frequency_cm-1": 344, "symmetry": "Bu", "allowed_in": "infrared", "gruneisen_parameter": 1.29, "slope_cm-1_per_GPa": 3.5, "kinetic_energy_and_motion": "O 56%, Fe 41%; stretches Fe–O"}, {"frequency_cm-1": 355, "symmetry": "Bu", "allowed_in": "infrared", "gruneisen_parameter": 1.07, "slope_cm-1_per_GPa": 3.0, "kinetic_energy_and_motion": "O 80%, Fe 18%; stretches Fe–O"}, {"frequency_cm-1": 359, "symmetry": "Bg", "allowed_in": "Raman", "gruneisen_parameter": 0.75, "slope_cm-1_per_GPa": 2.1, "kinetic_energy_and_motion": "O 57%, Fe 24%, Si 19%"}, {"frequency_cm-1": 364, "symmetry": "Ag", "allowed_in": "Raman", "gruneisen_parameter": 0.7, "slope_cm-1_per_GPa": 2.0, "kinetic_energy_and_motion": "O 92%; stretches Fe–O"}, {"frequency_cm-1": 371, "symmetry": "Au", "allowed_in": "infrared", "gruneisen_parameter": 1.25, "slope_cm-1_per_GPa": 3.7, "kinetic_energy_and_motion": "O 65%, Fe 32%; stretches Fe–O"}, {"frequency_cm-1": 375, "symmetry": "Bg", "allowed_in": "Raman", "gruneisen_parameter": 1.32, "slope_cm-1_per_GPa": 4.0, "kinetic_energy_and_motion": "O 77%, Fe 17%; stretches Fe–O"}, {"frequency_cm-1": 382, "symmetry": "Au", "allowed_in": "infrared", "gruneisen_parameter": 1.17, "slope_cm-1_per_GPa": 3.6, "kinetic_energy_and_motion": "O 63%, Fe 25%; stretches Fe–O"}, {"frequency_cm-1": 383, "symmetry": "Bu", "allowed_in": "infrared", "gruneisen_parameter": 0.95, "slope_cm-1_per_GPa": 2.9, "kinetic_energy_and_motion": "O 76%; stretches Fe–O"}, {"frequency_cm-1": 398, "symmetry": "Ag", "allowed_in": "Raman", "gruneisen_parameter": 2.23, "slope_cm-1_per_GPa": 7.1, "kinetic_energy_and_motion": "O 78%, Fe 17%; stretches Fe–O"}, {"frequency_cm-1": 399, "symmetry": "Bg", "allowed_in": "Raman", "gruneisen_parameter": 1.6, "slope_cm-1_per_GPa": 5.1, "kinetic_energy_and_motion": "O 96%; bends SiO₄ groups"}, {"frequency_cm-1": 418, "symmetry": "Bu", "allowed_in": "infrared", "gruneisen_parameter": 0.86, "slope_cm-1_per_GPa": 2.9, "kinetic_energy_and_motion": "O 70%, Si 24%; bends SiO₄ groups"}, {"frequency_cm-1": 419, "symmetry": "Au", "allowed_in": "infrared", "gruneisen_parameter": 1.57, "slope_cm-1_per_GPa": 5.2, "kinetic_energy_and_motion": "O 80%; bends SiO₄ groups"}, {"frequency_cm-1": 435, "symmetry": "Au", "allowed_in": "infrared", "gruneisen_parameter": 0.24, "slope_cm-1_per_GPa": 0.8, "kinetic_energy_and_motion": "O 69%, Si 17%; bends SiO₄ groups"}, {"frequency_cm-1": 438, "symmetry": "Ag", "allowed_in": "Raman", "gruneisen_parameter": 0.86, "slope_cm-1_per_GPa": 3.0, "kinetic_energy_and_motion": "O 88%; bends SiO₄ groups"}, {"frequency_cm-1": 450, "symmetry": "Bu", "allowed_in": "infrared", "gruneisen_parameter": 0.84, "slope_cm-1_per_GPa": 3.0, "kinetic_energy_and_motion": "O 89%; bends SiO₄ groups"}, {"frequency_cm-1": 455, "symmetry": "Bg", "allowed_in": "Raman", "gruneisen_parameter": 1.17, "slope_cm-1_per_GPa": 4.2, "kinetic_energy_and_motion": "O 89%; bends SiO₄ groups"}, {"frequency_cm-1": 502, "symmetry": "Bu", "allowed_in": "infrared", "gruneisen_parameter": 0.52, "slope_cm-1_per_GPa": 2.1, "kinetic_energy_and_motion": "O 85%; bends SiO₄ groups"}, {"frequency_cm-1": 503, "symmetry": "Ag", "allowed_in": "Raman", "gruneisen_parameter": 0.33, "slope_cm-1_per_GPa": 1.3, "kinetic_energy_and_motion": "O 77%, Si 18%; bends SiO₄ groups"}, {"frequency_cm-1": 507, "symmetry": "Au", "allowed_in": "infrared", "gruneisen_parameter": 0.83, "slope_cm-1_per_GPa": 3.4, "kinetic_energy_and_motion": "O 96%; bends SiO₄ groups"}, {"frequency_cm-1": 515, "symmetry": "Bg", "allowed_in": "Raman", "gruneisen_parameter": 0.36, "slope_cm-1_per_GPa": 1.5, "kinetic_energy_and_motion": "O 79%, Si 18%; bends SiO₄ groups"}, {"frequency_cm-1": 533, "symmetry": "Au", "allowed_in": "infrared", "gruneisen_parameter": 0.56, "slope_cm-1_per_GPa": 2.4, "kinetic_energy_and_motion": "O 76%, Si 20%; bends SiO₄ groups"}, {"frequency_cm-1": 550, "symmetry": "Bu", "allowed_in": "infrared", "gruneisen_parameter": 0.77, "slope_cm-1_per_GPa": 3.4, "kinetic_energy_and_motion": "O 70%, Si 22%; bends SiO₄ groups"}, {"frequency_cm-1": 564, "symmetry": "Ag", "allowed_in": "Raman", "gruneisen_parameter": 0.43, "slope_cm-1_per_GPa": 1.9, "kinetic_energy_and_motion": "O 79%, Si 17%; bends SiO₄ groups"}, {"frequency_cm-1": 568, "symmetry": "Au", "allowed_in": "infrared", "gruneisen_parameter": 0.79, "slope_cm-1_per_GPa": 3.6, "kinetic_energy_and_motion": "O 74%, Si 25%; bends SiO₄ groups"}, {"frequency_cm-1": 587, "symmetry": "Ag", "allowed_in": "Raman", "gruneisen_parameter": 0.92, "slope_cm-1_per_GPa": 4.3, "kinetic_energy_and_motion": "O 78%, Si 22%; bends SiO₄ groups"}, {"frequency_cm-1": 592, "symmetry": "Bg", "allowed_in": "Raman", "gruneisen_parameter": 0.5, "slope_cm-1_per_GPa": 2.4, "kinetic_energy_and_motion": "O 76%, Si 16%; bends SiO₄ groups"}, {"frequency_cm-1": 617, "symmetry": "Bu", "allowed_in": "infrared", "gruneisen_parameter": 0.82, "slope_cm-1_per_GPa": 4.0, "kinetic_energy_and_motion": "O 74%, Si 22%; bends SiO₄ groups"}, {"frequency_cm-1": 634, "symmetry": "Bg", "allowed_in": "Raman", "gruneisen_parameter": 0.84, "slope_cm-1_per_GPa": 4.2, "kinetic_energy_and_motion": "O 81%, Si 15%; bends SiO₄ groups"}, {"frequency_cm-1": 792, "symmetry": "Bu", "allowed_in": "infrared", "gruneisen_parameter": 0.39, "slope_cm-1_per_GPa": 2.5, "kinetic_energy_and_motion": "O 69%, Si 31%; stretches Si–O antisymmetrically"}, {"frequency_cm-1": 796, "symmetry": "Bg", "allowed_in": "Raman", "gruneisen_parameter": 0.4, "slope_cm-1_per_GPa": 2.5, "kinetic_energy_and_motion": "O 63%, Si 37%; stretches Si–O antisymmetrically"}, {"frequency_cm-1": 803, "symmetry": "Au", "allowed_in": "infrared", "gruneisen_parameter": 0.36, "slope_cm-1_per_GPa": 2.3, "kinetic_energy_and_motion": "O 66%, Si 33%; stretches Si–O antisymmetrically"}, {"frequency_cm-1": 804, "symmetry": "Ag", "allowed_in": "Raman", "gruneisen_parameter": 0.37, "slope_cm-1_per_GPa": 2.4, "kinetic_energy_and_motion": "O 61%, Si 38%; stretches Si–O antisymmetrically"}, {"frequency_cm-1": 855, "symmetry": "Bu", "allowed_in": "infrared", "gruneisen_parameter": 0.45, "slope_cm-1_per_GPa": 3.0, "kinetic_energy_and_motion": "O 95%; stretches Si–O"}, {"frequency_cm-1": 855, "symmetry": "Au", "allowed_in": "infrared", "gruneisen_parameter": 0.44, "slope_cm-1_per_GPa": 3.0, "kinetic_energy_and_motion": "O 94%; stretches Si–O"}, {"frequency_cm-1": 863, "symmetry": "Ag", "allowed_in": "Raman", "gruneisen_parameter": 0.44, "slope_cm-1_per_GPa": 3.0, "kinetic_energy_and_motion": "O 96%; stretches Si–O"}, {"frequency_cm-1": 870, "symmetry": "Bg", "allowed_in": "Raman", "gruneisen_parameter": 0.47, "slope_cm-1_per_GPa": 3.3, "kinetic_energy_and_motion": "O 95%; stretches Si–O symmetrically"}, {"frequency_cm-1": 909, "symmetry": "Ag", "allowed_in": "Raman", "gruneisen_parameter": 0.51, "slope_cm-1_per_GPa": 3.7, "kinetic_energy_and_motion": "O 58%, Si 42%; stretches Si–O antisymmetrically"}, {"frequency_cm-1": 913, "symmetry": "Bg", "allowed_in": "Raman", "gruneisen_parameter": 0.51, "slope_cm-1_per_GPa": 3.7, "kinetic_energy_and_motion": "O 58%, Si 42%; stretches Si–O antisymmetrically"}, {"frequency_cm-1": 925, "symmetry": "Bu", "allowed_in": "infrared", "gruneisen_parameter": 0.53, "slope_cm-1_per_GPa": 3.9, "kinetic_energy_and_motion": "O 63%, Si 37%; stretches Si–O antisymmetrically"}, {"frequency_cm-1": 946, "symmetry": "Au", "allowed_in": "infrared", "gruneisen_parameter": 0.69, "slope_cm-1_per_GPa": 5.2, "kinetic_energy_and_motion": "O 58%, Si 41%; stretches Si–O antisymmetrically"}, {"frequency_cm-1": 949, "symmetry": "Ag", "allowed_in": "Raman", "gruneisen_parameter": 0.68, "slope_cm-1_per_GPa": 5.2, "kinetic_energy_and_motion": "O 60%, Si 40%; stretches Si–O antisymmetrically"}, {"frequency_cm-1": 961, "symmetry": "Bu", "allowed_in": "infrared", "gruneisen_parameter": 0.68, "slope_cm-1_per_GPa": 5.2, "kinetic_energy_and_motion": "O 58%, Si 42%; stretches Si–O antisymmetrically"}, {"frequency_cm-1": 970, "symmetry": "Bg", "allowed_in": "Raman", "gruneisen_parameter": 0.63, "slope_cm-1_per_GPa": 4.9, "kinetic_energy_and_motion": "O 61%, Si 39%; stretches Si–O antisymmetrically"}, {"frequency_cm-1": 1028, "symmetry": "Au", "allowed_in": "infrared", "gruneisen_parameter": 0.42, "slope_cm-1_per_GPa": 3.5, "kinetic_energy_and_motion": "O 60%, Si 40%; stretches Si–O antisymmetrically"}], "bulk_modulus_GPa": 125, "percent_change_of_axes_for_1_percent_of_volume": {"a": 0.43, "b": 0.29, "c": 0.27}}, "structure": {"cell": {"a": 5.808, "b": 4.834, "c": 10.199, "beta": 91.19}, "sites": [["Fe", "2a", 0, 0, 0], ["Fe", "4e", 0.2599, 0.0015, 0.7267], ["Si", "4e", 0.249, 0.5561, 0.9035], ["O", "4e", 0.0296, 0.7216, 0.8296], ["O", "4e", 0.2357, 0.2241, 0.8938], ["O", "4e", 0.2408, 0.6695, 0.0531], ["O", "4e", 0.4556, 0.695, 0.8183]], "relaxed_in": "r²SCAN+U (U = 2.5 eV on Fe)", "starting_structure": "a calculated one from the Materials Project"}, "ground_state": {"method": "r²SCAN+U", "program": "dft", "energy_above_hull_meV_per_atom": 44, "magnetic_order": "antiferromagnetic"}, "notes_on_the_results": {"notes": ["Those differ slightly, which adds to the error of any difference between the runs, and can by itself fail a check.", "A separate calculation of its harmonic spectrum, by frozen waves, found no imaginary mode at its own wavevectors."]}, "run_times": {"this_property": ["r²SCAN+U relaxation in a fixed cell, 7 runs (26 atoms, 128 k-points, spin-polarised): from 63 s (2 steps) to 2.9 min (6 steps) on 16 vCPUs (AMD EPYC), summing to 16 min.", "r²SCAN+U finite-difference Γ-point phonons with their ground state, 2 runs (26 atoms, 80 k-points, spin-polarised): 62 to 73 min each on 16 vCPUs (Intel Xeon).", "r²SCAN+U finite-difference Γ-point phonons with their ground state (26 atoms, 80 k-points, spin-polarised): 58 min on 16 vCPUs (AMD EPYC).", "Together these used 56 vCPU-hours."]}}